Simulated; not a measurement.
{"formula": "BaBi2B4O10", "space_group": "P2_1/c", "property": "point defect", "of": {"defect": "Ba vacancy"}, "method": {"name": "HSE06 supercell at one k-point, with the atoms held where r²SCAN left them after a search in PBEsol, and corrected for its size", "program": "VASP 6.6.1, with our DFT code for the band gap and the permittivities, and pydefect 0.10.1 for the correction", "known_error": "This sort of defect wasn't checked systematically, but donors' levels deeper than 0.1 eV were 0.3 eV from measured ones on average, and anion vacancies' 0.5 eV; it binds localised holes less deeply than our study in r²SCAN, by up to 2 eV in the widest gaps."}, "notes": ["Charges from +4 to −2 were calculated, in a supercell of 136 atoms whose images lie 12.0 Å apart. There, at one mean-value k-point, away from Γ, VASP relaxed 70 defect structures with PBEsol, and then, with r²SCAN, the best at each charge that the defect held. A relaxation stops, often at its first step in the second functional, once it is predicted to gain under 4 meV more in the first or 8 meV in the second, and that gain is counted. One that runs out of steps may have up to 50 meV left. The size correction (after Kumagai and Oba) uses a static permittivity of 11.1 to 16.0 by axis.", "Each charge's spin was chosen at a k-point that splits degenerate levels, and in PBEsol unless another came close there, so a higher one may be the true one. Only the nearest neighbours are listed, so longer bonds may be left out.", "In such a compound of Bi, HSE06's gap may be too wide as well as too narrow, and the levels' depths err with it.", "The remaining notes are on the crystal's structure and ground state.", "With spin–orbit coupling a gap in r²SCAN is usually too narrow, so it needn't be nearer the real one than the gap without."], "caution": "Some of these results are doubtful; see the notes after them.", "values": {"host_band_gap_eV": 4.7, "stable_charges": null, "transition_levels": [{"charges": "+4/+2", "above_valence_band_eV": null, "below_conduction_band_eV": null}, {"charges": "+2/-2", "above_valence_band_eV": 0.79, "below_conduction_band_eV": 3.91}]}, "structure": {"cell": {"a": 10.173, "b": 6.392, "c": 12.491, "beta": 102.99}, "sites": [["Ba", "4e", 0.1276, 0.0936, 0.3765], ["Bi", "4e", 0.273, 0.6493, 0.6283], ["Bi", "4e", 0.4834, 0.178, 0.6169], ["B", "4e", 0.0063, 0.1094, 0.1048], ["B", "4e", 0.1971, 0.1292, 0.659], ["B", "4e", 0.2166, 0.5842, 0.3276], ["B", "4e", 0.3879, 0.2049, 0.8297], ["O", "4e", 0.0556, 0.5818, 0.6374], ["O", "4e", 0.0889, 0.2353, 0.5766], ["O", "4e", 0.1264, 0.6641, 0.3996], ["O", "4e", 0.1323, 0.0083, 0.73], ["O", "4e", 0.2733, 0.5024, 0.0966], ["O", "4e", 0.2874, 0.7272, 0.7982], ["O", "4e", 0.2889, 0.2124, 0.2257], ["O", "4e", 0.313, 0.0653, 0.8885], ["O", "4e", 0.4385, 0.124, 0.4054], ["O", "4e", 0.4959, 0.0965, 0.7901]], "relaxed_in": "r²SCAN", "starting_structure": "a calculated one from the Materials Project"}, "ground_state": {"method": "r²SCAN", "program": "our DFT code", "energy_above_hull_meV_per_atom": 0, "magnetic_order": "none"}, "notes_on_the_results": {"notes": ["VASP then ran HSE06 on six of the defect's structures and on the perfect cell, with the atoms held. Those are the states that were stable in r²SCAN or might become so, and the hybrid hasn't tested any other charge. The valence-band top is the perfect cell's highest level, moved by r²SCAN's step from its k-point to the true top, and the gap of 4.7 eV is HSE06's by our DFT code. These values leave out spin–orbit coupling, which narrows the ground state's gap by 0.41 eV.", "As the Fermi level rises through the gap, the defect's charge seems to go from +4 to +2, then −2. (+4/+2) isn't settled: at a charge of +3, its electron might trap itself in so polar a crystal, and no distortion that would trap it was calculated. Whatever that state's energy, the charges +4 and +2 cross 0.01 eV above the valence-band top and 4.69 eV below the conduction-band bottom. The charge of +2 may not be stable at all, since the state at a charge of +3 may lie lower. (+2/−2) lies 0.79 eV above the valence-band top and 3.91 eV below the conduction-band bottom. It takes more than one electron at once (negative U), and there the charge +1 lies 0.20 eV higher, 0 lies 0.06 eV higher and −1 lies 0.15 eV higher.", "Counting from the valence-band top, the study from r²SCAN's energies, in the same gap, has (+4/+2) unsettled at 0.17 eV; (+2/−1) unsettled at 0.54 eV; (−1/−2) at 1.30 eV. That study's energy at a charge of −1 isn't plain r²SCAN's, whose self-interaction tends to spread a carrier. The trapped hole's energy is taken from its orbital, as calculated in the same structure without that carrier.", "At a charge of −2, its 12 nearest O (at first 2.76 to 3.19 Å away) move about 0.05 Å outwards, and its 3 nearest B (at first 3.12 to 3.36 Å away) move by under 0.05 Å on average. At a charge of +2, with two unpaired electrons and 99% of the atoms' spin on two O, one O atom nearby moves 2.5 Å, into the empty site, and then has 1 O at 1.22 Å, while one other O atom moves 1.9 Å towards the site. At a charge of +4, one O atom nearby moves 3.2 Å, into the empty site, and then has 2 O at 1.27 to 1.52 Å, while 2 other O atoms move 1.8 to 1.9 Å.", "At a charge of +2, HSE06 leaves a force of 1.3 eV/Å, net of any in the perfect cell, on an atom, so that state might gain up to some tenths of an eV by relaxing. With self-interaction taken out, the study in r²SCAN traps a hole 1.30 eV from the valence-band top, at a charge of −1. Methods can differ by half an eV or more on such a carrier, even on one structure.", "At a charge of +4 at least one starting structure didn't settle, or rearranged the whole cell, and is left out. At a charge of 0 or above, the vacancy's holes can bond the anions around it in many ways. So further starting structures brought those anions together, or moved one towards the empty site. The most promising new structures, if any, were also relaxed in r²SCAN, and count where it finds them clearly lower. A still lower one isn't ruled out.", "The study in r²SCAN has these doubts, which the hybrid hasn't tested. With the Fermi level at the valence-band top, Bi on Ba's site and a distant vacancy of Bi together cost 0.6 eV less, so there this vacancy may turn into such a pair.", "The remaining notes are on the crystal's structure and ground state.", "The ground state's band edges weren't searched for again with spin–orbit coupling, so its gap with that may be too wide.", "Without spin–orbit coupling, a wide gap in r²SCAN of an oxide of Bi is typically within about 10% of the measured edge of absorption."]}, "run_times": {"this_property": ["Our DFT code, r²SCAN single point (68 atoms, 18 k-points): 20 s on 16 vCPUs (AMD EPYC).", "Our DFT code, HSE06 single point with band energies (68 atoms, 12 k-points, bands at 2 k-points): 6.1 min on 32 vCPUs (AMD EPYC).", "Our DFT code, r²SCAN single point with band energies (68 atoms, 30 k-points, bands at 4 k-points): 18 s on 16 vCPUs (AMD EPYC).", "Our DFT code, r²SCAN DFPT Γ-point phonons, permittivity and Born charges with their ground state (68 atoms, 18 k-points, further k-points of its own for the field's response): 7.0 min on 16 vCPUs (AMD EPYC).", "pydefect, finite-size charge corrections, 65 runs: 2 to 12 s each on 4 vCPUs, summing to 3.5 min.", "Its runs, timed or not, include those on the perfect crystal, and the semilocal search for the defect's structures."]}}